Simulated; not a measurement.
{"series": "Au adatoms on metals' bcc (110) faces", "what_changes": "the substrate's metal", "about": "These values are gathered from the members' own records, and the series may have further members that aren't given here. A pair of members is compared in the methods that have both. The methods disagree on it if two put it in opposite orders, each by more than any stated margin, and it's otherwise too close to tell if one is within that margin. Signs are counted likewise. A percentage is null where the mean size is within the margin. Agreement between methods doesn't show that they're right.", "quantities": [{"quantity": "barrier for hopping, in the easiest direction, in eV", "methods_and_checks": ["Plane-wave PAW in the DFT code. Sites and paths were searched on a learned potential that was corrected to each member's first method, and were converged in every semilocal one, while any hybrid's values are single points. A barrier for hopping is the highest saddle on the lowest route that was found from the adatom's lowest site to a copy of it, less that site's energy. On flat faces, mostly of metals, r²SCAN+rVV10's barriers have a median error of 26% against 87 measurements, which misses our mark of 20%."], "members": [{"member": "V(110)", "note": "Its own record lists a doubt.", "PBEsol": 0.299, "r²SCAN+rVV10": 0.315, "RPBE": 0.261}, {"member": "Fe(110)", "RPBE": 0.252, "r²SCAN+rVV10": 0.316}, {"member": "Nb(110)", "r²SCAN+rVV10": 0.354, "PBEsol": 0.355, "RPBE": 0.29}, {"member": "Mo(110)", "r²SCAN+rVV10": 0.236, "PBEsol": 0.236, "RPBE": 0.168}, {"member": "Ta(110)", "r²SCAN+rVV10": 0.414, "PBEsol": 0.418, "RPBE": 0.341}, {"member": "W(110)", "r²SCAN+rVV10": 0.259, "PBEsol": 0.259, "RPBE": 0.188}], "agreement": {"margin": 0.02, "RPBE against r²SCAN+rVV10": {"on_each_member's_sign": {"agree": 6, "disagree": 0}, "on_each_pair's_order": {"agree": 13, "disagree": 0, "too_close_to_tell": 2}, "mean_difference": -0.0657, "mean_absolute_difference_as_percent_of_the_mean_size": 20.8, "mean_absolute_difference_in_changes_between_members_as_percent_of_their_mean_size": 10.2}, "PBEsol against r²SCAN+rVV10": {"on_each_member's_sign": {"agree": 5, "disagree": 0}, "on_each_pair's_order": {"agree": 10, "disagree": 0}, "mean_difference": -0.0022, "mean_absolute_difference_as_percent_of_the_mean_size": 1.3, "mean_absolute_difference_in_changes_between_members_as_percent_of_their_mean_size": 9.1}}}, {"quantity": "adsorption energy, in eV", "methods_and_checks": ["Plane-wave PAW in the DFT code. Sites and paths were searched on a learned potential that was corrected to each member's first method, and were converged in every semilocal one, while any hybrid's values are single points. An adsorption energy is from the clean slab and the free atom, and is negative where the atom binds. Against 26 measured adsorption energies of metal atoms, nearly all on metals, r²SCAN+rVV10's median error is 26% (0.53 eV; always guessing the measured median gives 15%), and it binds too strongly in 21. That misses our mark of 10%."], "members": [{"member": "V(110)", "note": "Its own record lists a doubt.", "PBEsol": -4.476, "r²SCAN+rVV10": -4.516, "RPBE": -3.579}, {"member": "Fe(110)", "RPBE": -3.119, "r²SCAN+rVV10": -4.261}, {"member": "Nb(110)", "r²SCAN+rVV10": -4.452, "PBEsol": -4.323, "RPBE": -3.435}, {"member": "Mo(110)", "r²SCAN+rVV10": -4.145, "PBEsol": -4.071, "RPBE": -3.146}, {"member": "Ta(110)", "r²SCAN+rVV10": -4.784, "PBEsol": -4.611, "RPBE": -3.698}, {"member": "W(110)", "r²SCAN+rVV10": -4.223, "PBEsol": -4.143, "RPBE": -3.204}], "agreement": {"margin": 0.02, "all methods": {"on_each_member's_sign": {"agree": 6, "disagree": 0}, "on_each_pair's_order": {"agree": 13, "disagree": 2}}, "RPBE against r²SCAN+rVV10": {"on_each_member's_sign": {"agree": 6, "disagree": 0}, "on_each_pair's_order": {"agree": 13, "disagree": 2}, "mean_difference": 1.03, "mean_absolute_difference_as_percent_of_the_mean_size": 23.5, "mean_absolute_difference_in_changes_between_members_as_percent_of_their_mean_size": 30.2}, "PBEsol against r²SCAN+rVV10": {"on_each_member's_sign": {"agree": 5, "disagree": 0}, "on_each_pair's_order": {"agree": 10, "disagree": 0}, "mean_difference": 0.0992, "mean_absolute_difference_as_percent_of_the_mean_size": 2.2, "mean_absolute_difference_in_changes_between_members_as_percent_of_their_mean_size": 20.4}}}]}